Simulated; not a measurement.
{"formula": "CsBaPS4", "space_group": "Pnma", "property": "infrared spectrum", "method": {"name": "r²SCAN+rVV10, from the harmonic vibrations at Γ and the Born charges, with the response to a field in r²SCAN", "program": "dft", "known_error": "In our tests of r²SCAN on 200 measured infrared and Raman lines of 41 crystals, half of the frequencies were within 1.6% and nine in ten within 7%, soft ones worst, but no intensity was compared with a measurement."}, "notes": ["By symmetry, the optical modes are 13Ag + 8B1g + 13B2g + 8B3g, seen in Raman spectra alone; 12B1u + 7B2u + 12B3u, seen in infrared spectra alone; and 8Au, seen in neither.", "Only a few kinds of bond are examined in naming a mode's motion, so it may also stretch others.", "The lines are at their harmonic, transverse frequencies. Stability away from Γ wasn't calculated. Intensities are areas, averaged over directions and for a mole of the formula as it's written. A relative one has the largest as 100, and is null where symmetry forbids the line. Brackets give the direction of the field that is absorbed. Only the main shares of the kinetic energy are given.", "The remaining notes are on the crystal's structure and ground state.", "The gap in r²SCAN+rVV10 is typically 20 to 30% too narrow, by our tests."], "caution": "Some of these results are doubtful; see the notes after them.", "values": {"infrared_active_lines": 31, "strongest_line_cm-1": 548, "its_intensity_km_per_mol": 485, "total_intensity_km_per_mol": 1803, "highest_polar_longitudinal_frequency_cm-1": 585, "lines": [{"frequency_cm-1": 36, "symmetry": "Ag", "relative_intensity": null, "raman_active": true, "kinetic_energy": "Cs 80%"}, {"frequency_cm-1": 37, "symmetry": "B3g", "relative_intensity": null, "raman_active": true, "kinetic_energy": "Ba 45%, Cs 29%, S 22%"}, {"frequency_cm-1": 38, "symmetry": "Au", "relative_intensity": null, "raman_active": false, "kinetic_energy": "Cs 73%, S 26%"}, {"frequency_cm-1": 39, "symmetry": "B1g", "relative_intensity": null, "raman_active": true, "kinetic_energy": "Cs 63%, S 25%"}, {"frequency_cm-1": 39, "symmetry": "B2g", "relative_intensity": null, "raman_active": true, "kinetic_energy": "Cs 97%"}, {"frequency_cm-1": 40, "symmetry": "B3u (∥ a)", "relative_intensity": 2, "raman_active": false, "kinetic_energy": "Cs 81%"}, {"frequency_cm-1": 41, "symmetry": "B1u (∥ c)", "relative_intensity": 0, "raman_active": false, "kinetic_energy": "Cs 90%"}, {"frequency_cm-1": 47, "symmetry": "Ag", "relative_intensity": null, "raman_active": true, "kinetic_energy": "Cs 52%, Ba 24%, S 21%"}, {"frequency_cm-1": 57, "symmetry": "B3g", "relative_intensity": null, "raman_active": true, "kinetic_energy": "Cs 46%, Ba 41%"}, {"frequency_cm-1": 58, "symmetry": "B2u (∥ b)", "relative_intensity": 3, "raman_active": false, "kinetic_energy": "Ba 54%, Cs 33%"}, {"frequency_cm-1": 58, "symmetry": "B2g", "relative_intensity": null, "raman_active": true, "kinetic_energy": "Cs 87%"}, {"frequency_cm-1": 59, "symmetry": "Au", "relative_intensity": null, "raman_active": false, "kinetic_energy": "Ba 70%, S 23%"}, {"frequency_cm-1": 60, "symmetry": "B3u (∥ a)", "relative_intensity": 0, "raman_active": false, "kinetic_energy": "Cs 70%, Ba 20%"}, {"frequency_cm-1": 61, "symmetry": "Ag", "relative_intensity": null, "raman_active": true, "kinetic_energy": "Cs 42%, Ba 37%, S 17%"}, {"frequency_cm-1": 63, "symmetry": "B1u (∥ c)", "relative_intensity": 1, "raman_active": false, "kinetic_energy": "Cs 46%, Ba 33%, S 17%"}, {"frequency_cm-1": 65, "symmetry": "B1g", "relative_intensity": null, "raman_active": true, "kinetic_energy": "Ba 78%"}, {"frequency_cm-1": 68, "symmetry": "B2u (∥ b)", "relative_intensity": 14, "raman_active": false, "kinetic_energy": "S 72%, Cs 18%"}, {"frequency_cm-1": 70, "symmetry": "Ag", "relative_intensity": null, "raman_active": true, "kinetic_energy": "Ba 54%, S 24%, Cs 16%"}, {"frequency_cm-1": 78, "symmetry": "B1u (∥ c)", "relative_intensity": 0, "raman_active": false, "kinetic_energy": "Ba 44%, Cs 27%, S 24%"}, {"frequency_cm-1": 80, "symmetry": "Au", "relative_intensity": null, "raman_active": false, "kinetic_energy": "S 62%, Ba 28%"}, {"frequency_cm-1": 81, "symmetry": "B2g", "relative_intensity": null, "raman_active": true, "kinetic_energy": "Ba 71%, S 20%"}, {"frequency_cm-1": 83, "symmetry": "B3g", "relative_intensity": null, "raman_active": true, "kinetic_energy": "S 83%"}, {"frequency_cm-1": 88, "symmetry": "B1g", "relative_intensity": null, "raman_active": true, "kinetic_energy": "S 77%", "motion": "shifts PS₄ groups"}, {"frequency_cm-1": 95, "symmetry": "B3u (∥ a)", "relative_intensity": 4, "raman_active": false, "kinetic_energy": "Ba 66%, S 21%"}, {"frequency_cm-1": 95, "symmetry": "B2g", "relative_intensity": null, "raman_active": true, "kinetic_energy": "Ba 70%, S 20%"}, {"frequency_cm-1": 95, "symmetry": "Ag", "relative_intensity": null, "raman_active": true, "kinetic_energy": "S 48%, Ba 32%"}, {"frequency_cm-1": 98, "symmetry": "B3u (∥ a)", "relative_intensity": 7, "raman_active": false, "kinetic_energy": "S 62%, P 17%, Ba 17%", "motion": "shifts PS₄ groups"}, {"frequency_cm-1": 98, "symmetry": "B2u (∥ b)", "relative_intensity": 0, "raman_active": false, "kinetic_energy": "S 88%", "motion": "turns PS₄ groups"}, {"frequency_cm-1": 102, "symmetry": "B3g", "relative_intensity": null, "raman_active": true, "kinetic_energy": "S 79%, Cs 16%", "motion": "turns PS₄ groups"}, {"frequency_cm-1": 102, "symmetry": "Au", "relative_intensity": null, "raman_active": false, "kinetic_energy": "S 81%, Cs 19%", "motion": "turns PS₄ groups"}, {"frequency_cm-1": 107, "symmetry": "B2g", "relative_intensity": null, "raman_active": true, "kinetic_energy": "S 59%, Ba 23%", "motion": "shifts PS₄ groups"}, {"frequency_cm-1": 109, "symmetry": "B1u (∥ c)", "relative_intensity": 13, "raman_active": false, "kinetic_energy": "S 53%, Ba 31%"}, {"frequency_cm-1": 112, "symmetry": "B1g", "relative_intensity": null, "raman_active": true, "kinetic_energy": "S 73%, Cs 22%", "motion": "turns PS₄ groups"}, {"frequency_cm-1": 126, "symmetry": "Ag", "relative_intensity": null, "raman_active": true, "kinetic_energy": "S 62%, Ba 23%", "motion": "shifts PS₄ groups"}, {"frequency_cm-1": 127, "symmetry": "B2g", "relative_intensity": null, "raman_active": true, "kinetic_energy": "S 80%"}, {"frequency_cm-1": 130, "symmetry": "B2u (∥ b)", "relative_intensity": 11, "raman_active": false, "kinetic_energy": "S 78%", "motion": "turns PS₄ groups"}, {"frequency_cm-1": 132, "symmetry": "B3u (∥ a)", "relative_intensity": 11, "raman_active": false, "kinetic_energy": "S 69%, Ba 27%"}, {"frequency_cm-1": 134, "symmetry": "Au", "relative_intensity": null, "raman_active": false, "kinetic_energy": "S 87%", "motion": "turns PS₄ groups"}, {"frequency_cm-1": 136, "symmetry": "B3g", "relative_intensity": null, "raman_active": true, "kinetic_energy": "S 85%", "motion": "turns PS₄ groups"}, {"frequency_cm-1": 137, "symmetry": "B1g", "relative_intensity": null, "raman_active": true, "kinetic_energy": "S 93%", "motion": "turns PS₄ groups"}, {"frequency_cm-1": 137, "symmetry": "B1u (∥ c)", "relative_intensity": 0, "raman_active": false, "kinetic_energy": "S 88%", "motion": "turns PS₄ groups"}, {"frequency_cm-1": 141, "symmetry": "B3u (∥ a)", "relative_intensity": 7, "raman_active": false, "kinetic_energy": "S 59%, Ba 26%, P 15%"}, {"frequency_cm-1": 142, "symmetry": "B1u (∥ c)", "relative_intensity": 15, "raman_active": false, "kinetic_energy": "S 45%, Ba 38%, P 16%", "motion": "shifts PS₄ groups"}, {"frequency_cm-1": 146, "symmetry": "B2g", "relative_intensity": null, "raman_active": true, "kinetic_energy": "S 68%, Ba 20%"}, {"frequency_cm-1": 150, "symmetry": "Ag", "relative_intensity": null, "raman_active": true, "kinetic_energy": "S 80%, Ba 18%", "motion": "turns PS₄ groups"}, {"frequency_cm-1": 207, "symmetry": "Au", "relative_intensity": null, "raman_active": false, "kinetic_energy": "S 99%", "motion": "bends PS₄ groups"}, {"frequency_cm-1": 209, "symmetry": "B1g", "relative_intensity": null, "raman_active": true, "kinetic_energy": "S 99%", "motion": "bends PS₄ groups"}, {"frequency_cm-1": 209, "symmetry": "B2u (∥ b)", "relative_intensity": 2, "raman_active": false, "kinetic_energy": "S 98%", "motion": "bends PS₄ groups"}, {"frequency_cm-1": 210, "symmetry": "Ag", "relative_intensity": null, "raman_active": true, "kinetic_energy": "S 94%", "motion": "bends PS₄ groups"}, {"frequency_cm-1": 211, "symmetry": "B2g", "relative_intensity": null, "raman_active": true, "kinetic_energy": "S 95%", "motion": "bends PS₄ groups"}, {"frequency_cm-1": 212, "symmetry": "B3g", "relative_intensity": null, "raman_active": true, "kinetic_energy": "S 98%", "motion": "bends PS₄ groups"}, {"frequency_cm-1": 213, "symmetry": "B3u (∥ a)", "relative_intensity": 1, "raman_active": false, "kinetic_energy": "S 98%", "motion": "bends PS₄ groups"}, {"frequency_cm-1": 216, "symmetry": "B1u (∥ c)", "relative_intensity": 0, "raman_active": false, "kinetic_energy": "S 96%", "motion": "bends PS₄ groups"}, {"frequency_cm-1": 259, "symmetry": "Ag", "relative_intensity": null, "raman_active": true, "kinetic_energy": "S 85%, P 15%", "motion": "bends PS₄ groups"}, {"frequency_cm-1": 260, "symmetry": "B1u (∥ c)", "relative_intensity": 0, "raman_active": false, "kinetic_energy": "S 86%", "motion": "bends PS₄ groups"}, {"frequency_cm-1": 260, "symmetry": "B1g", "relative_intensity": null, "raman_active": true, "kinetic_energy": "S 85%, P 15%", "motion": "bends PS₄ groups"}, {"frequency_cm-1": 261, "symmetry": "B2g", "relative_intensity": null, "raman_active": true, "kinetic_energy": "S 86%", "motion": "bends PS₄ groups"}, {"frequency_cm-1": 261, "symmetry": "Au", "relative_intensity": null, "raman_active": false, "kinetic_energy": "S 85%, P 15%", "motion": "bends PS₄ groups"}, {"frequency_cm-1": 261, "symmetry": "B3g", "relative_intensity": null, "raman_active": true, "kinetic_energy": "S 85%", "motion": "bends PS₄ groups"}, {"frequency_cm-1": 262, "symmetry": "B2u (∥ b)", "relative_intensity": 5, "raman_active": false, "kinetic_energy": "S 84%, P 16%", "motion": "bends PS₄ groups"}, {"frequency_cm-1": 264, "symmetry": "B3u (∥ a)", "relative_intensity": 4, "raman_active": false, "kinetic_energy": "S 85%", "motion": "bends PS₄ groups"}, {"frequency_cm-1": 284, "symmetry": "B1u (∥ c)", "relative_intensity": 7, "raman_active": false, "kinetic_energy": "S 87%", "motion": "bends PS₄ groups"}, {"frequency_cm-1": 284, "symmetry": "Ag", "relative_intensity": null, "raman_active": true, "kinetic_energy": "S 89%", "motion": "bends PS₄ groups"}, {"frequency_cm-1": 290, "symmetry": "B3u (∥ a)", "relative_intensity": 2, "raman_active": false, "kinetic_energy": "S 88%", "motion": "bends PS₄ groups"}, {"frequency_cm-1": 292, "symmetry": "B2g", "relative_intensity": null, "raman_active": true, "kinetic_energy": "S 90%", "motion": "bends PS₄ groups"}, {"frequency_cm-1": 423, "symmetry": "B2g", "relative_intensity": null, "raman_active": true, "kinetic_energy": "S 100%", "motion": "stretches P–S symmetrically"}, {"frequency_cm-1": 424, "symmetry": "B3u (∥ a)", "relative_intensity": 0, "raman_active": false, "kinetic_energy": "S 100%", "motion": "stretches P–S symmetrically"}, {"frequency_cm-1": 425, "symmetry": "Ag", "relative_intensity": null, "raman_active": true, "kinetic_energy": "S 100%", "motion": "stretches P–S symmetrically"}, {"frequency_cm-1": 425, "symmetry": "B1u (∥ c)", "relative_intensity": 0, "raman_active": false, "kinetic_energy": "S 100%", "motion": "stretches P–S symmetrically"}, {"frequency_cm-1": 540, "symmetry": "Ag", "relative_intensity": null, "raman_active": true, "kinetic_energy": "P 64%, S 36%", "motion": "stretches P–S antisymmetrically"}, {"frequency_cm-1": 545, "symmetry": "B1g", "relative_intensity": null, "raman_active": true, "kinetic_energy": "P 62%, S 38%", "motion": "stretches P–S antisymmetrically"}, {"frequency_cm-1": 548, "symmetry": "Au", "relative_intensity": null, "raman_active": false, "kinetic_energy": "P 63%, S 37%", "motion": "stretches P–S antisymmetrically"}, {"frequency_cm-1": 548, "symmetry": "B2u (∥ b)", "relative_intensity": 100, "raman_active": false, "kinetic_energy": "P 63%, S 37%", "motion": "stretches P–S antisymmetrically"}, {"frequency_cm-1": 551, "symmetry": "B3g", "relative_intensity": null, "raman_active": true, "kinetic_energy": "P 64%, S 36%", "motion": "stretches P–S antisymmetrically"}, {"frequency_cm-1": 552, "symmetry": "B3u (∥ a)", "relative_intensity": 43, "raman_active": false, "kinetic_energy": "P 63%, S 37%", "motion": "stretches P–S antisymmetrically"}, {"frequency_cm-1": 553, "symmetry": "B1u (∥ c)", "relative_intensity": 0, "raman_active": false, "kinetic_energy": "P 63%, S 37%", "motion": "stretches P–S antisymmetrically"}, {"frequency_cm-1": 557, "symmetry": "B2g", "relative_intensity": null, "raman_active": true, "kinetic_energy": "P 63%, S 36%", "motion": "stretches P–S antisymmetrically"}, {"frequency_cm-1": 562, "symmetry": "B1u (∥ c)", "relative_intensity": 81, "raman_active": false, "kinetic_energy": "P 65%, S 35%", "motion": "stretches P–S antisymmetrically"}, {"frequency_cm-1": 565, "symmetry": "Ag", "relative_intensity": null, "raman_active": true, "kinetic_energy": "P 66%, S 34%", "motion": "stretches P–S antisymmetrically"}, {"frequency_cm-1": 570, "symmetry": "B3u (∥ a)", "relative_intensity": 33, "raman_active": false, "kinetic_energy": "P 64%, S 36%", "motion": "stretches P–S antisymmetrically"}, {"frequency_cm-1": 579, "symmetry": "B2g", "relative_intensity": null, "raman_active": true, "kinetic_energy": "P 63%, S 37%", "motion": "stretches P–S antisymmetrically"}]}, "structure": {"cell": {"a": 11.618, "b": 6.809, "c": 10.032}, "sites": [["Cs", "4c", 0.0692, 0.25, 0.1387], ["Ba", "4c", 0.1515, 0.25, 0.5979], ["P", "4c", 0.3226, 0.25, 0.8834], ["S", "4c", 0.4104, 0.25, 0.0603], ["S", "4c", 0.4296, 0.25, 0.7212], ["S", "8d", 0.2226, 0.0041, 0.8704]], "relaxed_in": "r²SCAN+rVV10", "starting_structure": "a calculated one from the Materials Project"}, "ground_state": {"method": "r²SCAN+rVV10", "program": "dft", "energy_above_hull_meV_per_atom": 0, "magnetic_order": "none"}, "notes_on_the_results": {"notes": ["The second strongest line, at 562 cm⁻¹, is 81% as strong as the strongest, so a small error could make them change places.", "The Born charges, as means over directions and each element's atoms, are 1.40 for Cs, 2.54 for Ba, 2.48 for P and −1.61 for S. A line's dipole needn't follow from the mean Born charges, since their principal values run from −2.37 to −0.97 for S."]}, "run_times": {"this_property": ["r²SCAN+rVV10 finite-difference Γ-point phonons with their ground state (28 atoms, 24 k-points): 4.2 min on 16 vCPUs (Intel Xeon).", "r²SCAN DFPT permittivity and Born charges with their ground state (28 atoms, 24 k-points, further k-points of its own for the field's response): 62 s on 16 vCPUs (AMD EPYC).", "Together these used 83 vCPU-minutes."]}}